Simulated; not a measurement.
{"material": "amorphous In₆₂Ge₂₅Al₈Sn₅ oxide", "family": "amorphous oxide semiconductors", "design": {"base": "In", "second": "Sn", "second_percent": 5, "third": "Al", "third_percent": 8, "fourth": "Ge", "fourth_percent": 25}, "nominal_atomic_percent": {"Al": 3.02, "Ge": 9.43, "In": 23.4, "O": 62.26, "Sn": 1.89}, "method": "One cell of this glass, which learned potentials quenched from the melt and DFT then relaxed. One cell's values scatter about the glass's. Springs kept the hot anions from pairing. So fast a quench leaves more disorder than a real glass has, and the composition may really crystallise or unmix. VASP then calculated the cells in r²SCAN+rVV10 at one k-point, without spin. A cell counts as relaxed if no force is over 0.15 eV/Å. A learned potential proposes how the ions follow a strain or a field, and directions in which it slides are pinned. That can leave one cell's modulus a fifth too high. The moduli are Voigt's averages, an upper bound. Neighbours are counted within 1.32 times the cation's usual distance to its three nearest anions, and their means are over the cations. The mean bond length averages each kind of bond's median. The formation energy is from the elements' crystals and molecules, whose runs had their own cutoff and k-meshes, with no correction. The electrons' responses are plain r²SCAN's. The spectrum is of independent electrons on a finer mesh, with the empty bands raised by HSE06's shift. Tauc's line is fitted where α is 30,000 to 200,000 per cm, and no gap is given where it ends well below the cells' lowest transitions. The index is at 633 nm, from ε∞ in a finite field, with that spectrum's dispersion.", "check_against_measurements": {"summary": "Against measurements on dense films and bulk glasses of oxides and oxynitrides, this method's mean error, and its root-mean-square error in a change, were: density 1% low and 5% (45 cases); Young's modulus 18% low and 21% (29 cases); index 1% high and 3% (34 cases); dielectric constant κ 3% low and 37% (76 cases); Tauc gap 13% low and 23% (31 cases, and 1 with no value). Over amorphous materials of all sorts, they were 1% high and 2% for 50 bond lengths, and 1% high and 13% for 53 coordination numbers. No formation energy or thermal conductivity was compared.", "properties": {"density": {"bar": "met", "least_change_taken_as_resolved": "12%"}, "Young's modulus": {"bar": "missed, with an error in a change of 21% (23% among films), against a bar of 11% and 64% for predicting no change", "least_change_taken_as_resolved": "26%"}, "refractive index": {"bar": "missed, with an error in a change of 4.1% among films, against a bar of 3.5% and 19% for predicting no change", "least_change_taken_as_resolved": "7%"}, "dielectric constant κ": {"bar": "missed, with an error in a change of 37% (45% among films), against a bar of 15% and 90% for predicting no change", "least_change_taken_as_resolved": "57%"}, "mean bond length": {"bar": "missed, with an error in a change of 2.7% among films, against a bar of 2% and 22% for predicting no change", "least_change_taken_as_resolved": "4%"}, "mean coordination number": {"bar": "missed, with an error in a change of 13% (15% among films), against a bar of 10% and 69% for predicting no change", "least_change_taken_as_resolved": "17%"}}}, "atoms_in_the_cell": {"Al": 3, "Ge": 9, "In": 23, "O": 61, "Sn": 2}, "density_g_per_cm3": 6.14, "youngs_modulus_gpa": 107.691, "mean_coordination": 5.595, "mean_bond_length_angstrom": 2.07, "formation_energy_ev_per_atom": -1.877, "static_dielectric_constant": 13.677, "refractive_index": 2.009, "bulk_modulus_gpa": 105.901, "shear_modulus_gpa": 40.47, "electronic_dielectric_constant": 3.856, "hse06_gap_between_levels_at_gamma_ev": 2.496, "failures": [], "structure_from_the_learned_potential": {"cubic_cell_side_angstrom": 10.763, "positions_angstrom": {"Al": [[1.517, 0.576, 4.533], [3.167, 6.614, 7.851], [0.635, 10.248, 9.864]], "Ge": [[2.071, 2.014, 0.07], [4.788, 5.372, 3.814], [9.123, 3.898, 8.069], [9.708, 6.227, 2.004], [6.202, 5.429, 8.44], [7.671, 9.806, 6.151], [9.401, 5.04, 4.523], [4.154, 8.018, 0.089], [8.114, 2.849, 2.975]], "In": [[2.856, 10.181, 2.116], [1.92, 3.226, 3.147], [8.772, 8.898, 0.367], [4.794, 1.586, 4.015], [6.745, 0.004, 2.086], [6.756, 3.137, 0.182], [5.432, 8.643, 7.813], [10.168, 9.098, 4.023], [1.658, 9.175, 6.696], [8.186, 0.603, 9.196], [10.184, 0.702, 1.807], [7.159, 6.765, 5.442], [3.896, 4.086, 6.143], [6.721, 2.157, 6.991], [5.009, 0.533, 10.102], [3.1, 5.072, 0.74], [1.712, 6.749, 3.615], [0.221, 6.33, 6.583], [0.899, 6.852, 9.969], [4.442, 8.456, 4.549], [6.587, 6.206, 1.652], [9.829, 1.805, 5.58], [3.163, 0.902, 7.542]], "O": [[2.19, 5.376, 6.854], [9.745, 4.436, 2.447], [5.833, 4.947, 5.216], [7.343, 4.243, 7.642], [10.705, 8.656, 10.306], [0.36, 5.244, 4.688], [0.809, 2.913, 9.822], [1.442, 10.467, 8.341], [2.569, 2.818, 7.19], [8.949, 5.819, 6.105], [1.814, 5.109, 2.359], [4.175, 7.563, 9.14], [6.14, 5.043, 10.157], [2.874, 8.484, 3.244], [6.755, 1.751, 3.363], [5.894, 7.003, 3.684], [10.624, 5.611, 0.488], [1.576, 0.288, 0.425], [3.898, 3.643, 4.043], [0.065, 10.635, 5.537], [8.762, 9.861, 2.28], [10.751, 7.539, 2.552], [2.77, 10.664, 5.68], [8.426, 6.94, 0.967], [3.493, 6.236, 4.622], [3.101, 3.014, 1.078], [4.573, 5.277, 7.777], [5.659, 1.506, 1.004], [9.384, 1.647, 3.485], [7.181, 10.174, 10.722], [3.286, 1.662, 9.576], [1.463, 7.495, 8.052], [2.862, 1.167, 3.283], [2.676, 7.201, 0.587], [8.618, 2.272, 1.18], [2.376, 5.297, 9.482], [8.73, 2.03, 7.645], [10.434, 5.346, 8.472], [0.811, 10.403, 3.053], [4.907, 2.083, 6.119], [0.661, 2.409, 1.484], [7.711, 0.699, 5.669], [8.785, 3.681, 9.817], [4.722, 5.332, 2.036], [7.129, 4.142, 2.054], [6.135, 8.9, 5.819], [3.894, 9.742, 0.336], [6.484, 1.884, 9.152], [4.826, 10.555, 8.182], [8.44, 3.574, 4.685], [0.759, 7.909, 5.284], [10.496, 3.475, 6.95], [8.61, 8.595, 5.319], [9.873, 0.297, 10.337], [5.081, 10.268, 3.29], [6.745, 6.943, 7.723], [8.576, 6.293, 3.546], [7.674, 9.744, 7.914], [1.01, 2.255, 4.723], [3.663, 8.014, 6.65], [5.735, 7.811, 0.712]], "Sn": [[1.372, 4.013, 8.179], [10.135, 3.634, 0.532]]}}, "structure_relaxed_by_dft": {"cubic_cell_side_angstrom": 10.746, "positions_angstrom": {"Al": [[1.518, 0.569, 4.526], [3.157, 6.601, 7.851], [0.634, 10.236, 9.84]], "Ge": [[2.063, 2.013, 0.071], [4.799, 5.352, 3.803], [9.11, 3.912, 8.065], [9.697, 6.215, 1.996], [6.183, 5.431, 8.437], [7.67, 9.799, 6.147], [9.393, 5.015, 4.507], [4.149, 8.012, 0.092], [8.089, 2.827, 2.983]], "In": [[2.849, 10.157, 2.111], [1.91, 3.228, 3.151], [8.747, 8.881, 0.36], [4.772, 1.571, 4.015], [6.724, 10.744, 2.076], [6.732, 3.137, 0.192], [5.426, 8.635, 7.8], [10.149, 9.07, 4.01], [1.665, 9.158, 6.685], [8.169, 0.623, 9.191], [10.169, 0.687, 1.808], [7.16, 6.753, 5.431], [3.879, 4.095, 6.118], [6.716, 2.189, 6.97], [5.001, 0.546, 10.085], [3.105, 5.065, 0.726], [1.719, 6.735, 3.6], [0.218, 6.327, 6.566], [0.887, 6.84, 9.955], [4.44, 8.449, 4.545], [6.581, 6.2, 1.65], [9.82, 1.795, 5.578], [3.181, 0.915, 7.515]], "O": [[2.176, 5.376, 6.843], [9.734, 4.416, 2.458], [5.848, 4.925, 5.21], [7.328, 4.252, 7.634], [10.678, 8.646, 10.28], [0.374, 5.229, 4.676], [0.8, 2.919, 9.807], [1.458, 10.456, 8.325], [2.563, 2.819, 7.166], [8.941, 5.803, 6.092], [1.813, 5.1, 2.339], [4.183, 7.54, 9.129], [6.112, 5.049, 10.158], [2.883, 8.452, 3.226], [6.731, 1.733, 3.364], [5.89, 6.994, 3.676], [10.606, 5.591, 0.487], [1.572, 0.278, 0.425], [3.901, 3.625, 4.026], [0.068, 10.611, 5.54], [8.744, 9.828, 2.279], [10.741, 7.533, 2.536], [2.779, 10.644, 5.66], [8.411, 6.922, 0.949], [3.491, 6.2, 4.62], [3.097, 3.012, 1.082], [4.557, 5.264, 7.765], [5.631, 1.514, 1.015], [9.376, 1.633, 3.485], [7.161, 10.167, 10.706], [3.278, 1.671, 9.553], [1.46, 7.493, 8.046], [2.845, 1.16, 3.272], [2.663, 7.2, 0.591], [8.593, 2.246, 1.178], [2.377, 5.296, 9.457], [8.724, 2.042, 7.648], [10.397, 5.354, 8.464], [0.811, 10.373, 3.055], [4.892, 2.07, 6.118], [0.662, 2.399, 1.483], [7.71, 0.713, 5.668], [8.756, 3.692, 9.817], [4.726, 5.313, 2.019], [7.125, 4.139, 2.062], [6.132, 8.897, 5.809], [3.886, 9.739, 0.327], [6.463, 1.902, 9.133], [4.816, 10.535, 8.17], [8.415, 3.555, 4.695], [0.765, 7.897, 5.265], [10.484, 3.481, 6.935], [8.609, 8.573, 5.323], [9.863, 0.309, 10.318], [5.063, 10.239, 3.286], [6.739, 6.942, 7.716], [8.568, 6.291, 3.538], [7.677, 9.732, 7.914], [1.007, 2.249, 4.724], [3.66, 7.997, 6.639], [5.733, 7.817, 0.726]], "Sn": [[1.368, 4.006, 8.16], [10.111, 3.617, 0.541]]}}, "run_times": ["melt and quench on the learned potential PET-MAD-S 1.6 (with VASP's single points, to correct its pressure), 6 runs (98 to 101 atoms): 2,268 to 8,767 s each on 16 vCPUs (AMD EPYC, Intel Xeon).", "r²SCAN+rVV10 relaxation in VASP, 6 runs (98 to 101 atoms): 630 to 1,789 s each on 16 vCPUs (AMD EPYC).", "r²SCAN response to a field in VASP, 4 runs (98 to 101 atoms): 1,297 to 5,086 s each on 16 vCPUs (AMD EPYC, Intel Xeon).", "r²SCAN+rVV10 force constants in VASP, 4 runs (98 to 101 atoms): 1,150 to 1,986 s each on 16 vCPUs (AMD EPYC).", "r²SCAN+rVV10 elastic constants in VASP, 6 runs (98 to 101 atoms): 2,087 to 3,332 s each on 16 vCPUs (AMD EPYC).", "HSE06 levels in VASP, 4 runs (98 to 101 atoms): 205 to 350 s each on 16 vCPUs (AMD EPYC, Intel Xeon).", "r²SCAN optical spectrum in VASP, 4 runs (98 to 101 atoms): 1,322 to 4,182 s each on 16 vCPUs (AMD EPYC)."]}